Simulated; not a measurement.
{"capacitor": "A film of polar (Pca2₁) HfO₂ (001), 4 cation planes thick, at the polar bulk's lattice, between W(110) electrodes", "model": "It's a periodic stack at 0 K, which starts as one domain with abrupt, coherent interfaces, though the search may move their outermost anions. One slab of the electrode joins the film's top to the next image's bottom, which shorts the capacitor. The cell's area is 78.5 Å², each plane has 6 of the film's cations, and the electrodes are strained onto it. Unless a change is named, the film starts stoichiometric, with each face ending in half of a plane of O, one for each outermost cation. Polarisation is counted from the cubic fluorite's, with every O kept between its two planes of cations.", "method": "Plane-wave PAW DFT in VASP 6.6.1 at 520 eV, with 2 irreducible k-points, Gaussian smearing of 0.15 eV and no spin. For each face the learned potential PET-MAD proposed structures, from a basin-hopping search of the registry and the outermost atoms' places, at one orientation of the electrode. Where it found several low ones, they were ranked by three DFT steps each, in a film of 6 cation planes whose middle was held as in the bulk. The whole stack's atoms and its third cell vector were then relaxed in r²SCAN+rVV10, with PET-MAD proposing the steps. Every other method is a single point on that structure. A barrier is the distance from the Fermi level to the film's band edge, extrapolated to its outermost cations along the straight line of the electrostatic potential at its middle's atoms, whose slope is the field. In a polar (001) fluorite that line is fitted with a tail from each face, which falls to 31% a plane, so its field is the one that the middle would have without the faces' distortions. r²SCAN+rVV10's edges are those of a crystal that repeats the film's middle, on a Γ-centred mesh and without spin–orbit coupling. Each other method's edges are those, moved by its difference from r²SCAN+rVV10 in the bulk. r²SCAN+rVV10, PBEsol, LDA and RPBE, whose gaps are too small, are each self-consistent in the whole stack. The values with HSE06's edges keep r²SCAN+rVV10's potential and Fermi level in the stack. The polarisation is the Berry phase of the crystal that repeats the middle, and the displacement field adds the electrons' response to the film's field, by PBEsol's optical permittivity. A layer's offset is null where it lacks a fifth or more of the bulk's anions. A contact is a pair within 1.2 times the sum of its covalent radii, and isn't a bond where anions lie between two metals.", "known_errors": "These ideal interfaces miss our marks against measured ones, which are rough, oxidised and full of defects. Our 52 barriers with HSE06's edges are a mean of 0.6 eV (28%) off, counting three that we couldn't calculate as wholly wrong, and their changes between electrodes 0.47 eV (94%), with 71% of signs right. In GaN the Fermi level always came out too near the valence band, by up to 1.2 eV. In our own tests, HSE06 in the whole stack differed from its edges alone by a mean of 0.15 eV, and by up to 0.7 (25%). An electrode twice as thick moved two stacks' barriers by up to 0.07 eV (3%), and Quantum ESPRESSO matched VASP's PBEsol barriers to a mean of 0.01 eV (under 1%). The barriers' changes on switching also miss our mark. Eight are a mean of 0.7 eV (130%) from measured ones, which is worse than guessing no change. SrRuO₃'s screening length on BaTiO₃ is 2.1 and 3.4 times two measured ones. An electrode twice as thick moved two stacks' changes by 0.05 eV (14 and 10%). Faces of nearly the same energy can have very different barriers, and the search can miss a lower one. Between HfO₂, Hf₀.₅Zr₀.₅O₂ and ZrO₂ on one electrode, beyond the usual shift between those films, 30% of the barriers differed by over 0.25 eV (14% of their mean), and the worst by 2.5 eV, which can reverse the change on switching. So such a difference may come from the face that was found, and not from the film or electrode.", "numerical_checks": "The relaxation took 5 DFT points, and left a largest force of 0.037 eV/Å. A single point with spin ended with no moment over 0.05 µB.", "doubts": ["Some of these results are doubtful; see the notes after them."], "the_film's_bulk": {"lattice": "stress-free", "atoms_in_its_cell": 12, "that_cell's_r²SCAN+rVV10_edges_A": [5.221, 5.012, 5.035], "angles_deg": [90.0, 90.0, 90.0], "gaps_eV": {"r²SCAN+rVV10": 4.95, "PBEsol": 4.36, "LDA": 4.28, "RPBE": 4.54, "TASK": 5.82, "HSE06": 6.12}, "the_polar_phase's_r²SCAN+rVV10_polarisation_across_the_film_uC_per_cm2": 54.8, "its_PBEsol_optical_permittivity": 5.0}, "the_electrodes": {"crystal": "bcc W", "face": "W(110)", "r²SCAN+rVV10_bulk_a_b_c_A": [3.153, 3.153, 3.153], "principal_strains_to_fit_the_film_percent": [1.7, -0.1], "atomic_planes": 5, "atoms_in_its_first_plane": {"W": 11}}, "polarised_upwards": {"outcome": "It stays polar, with 112% of the bulk's polarisation across its middle.", "between_the_outermost_cation_planes_A": 7.47, "r²SCAN+rVV10_in_the_middle": {"upward_polarisation_of_its_structure_at_no_field_uC_per_cm2": 61.3, "strain_across_the_film_percent": -1.1}, "r²SCAN+rVV10_cation_planes_from_the_bottom": {"height_A": [0.0, 2.49, 4.99, 7.47], "cations'_offset_above_their_layer's_anions_A": [null, 0.31, 0.32, null], "that_offset_in_the_bulk_A": [0.29, 0.29, 0.29, 0.29], "states_at_the_Fermi_level_per_eV_and_cation": [0.1, 0.0058, 0.0093, 0.26], "cations'_mean_Bader_charge_e": [2.45, 2.66, 2.65, 2.27]}, "r²SCAN+rVV10_interfaces": {"bottom": {"outermost_cations_to_the_electrode's_first_plane_A": 2.81, "that_plane's_buckling_A": 0.22, "outermost_non-metals'_heights_beyond_those_cations_A": {"O": [1.15, 1.19, 1.21, 1.37, 1.38, 1.5]}, "contacts_from_the_film_to_the_electrode": [{"pair": "O–W", "per_nm2": 19.1, "shortest_and_mean_A": [2.05, 2.18]}, {"pair": "Hf–W", "per_nm2": 28.0, "shortest_and_mean_A": [2.94, 3.45]}], "Bader_charge_of_the_electrode's_nearer_half_e_per_nm2": 3.29, "outermost_non-metals'_mean_Bader_charges_e": {"O": -1.25}, "search": "PET-MAD relaxed 192 structures, and DFT tried 4. In J/m² over the chosen one they had 0.00, 0.03, 0.07, 0.11 in r²SCAN+rVV10, roughly, and 0.00, 0.03, 0.05, 0.09 on PET-MAD."}, "top": {"outermost_cations_to_the_electrode's_first_plane_A": 2.54, "that_plane's_buckling_A": 0.37, "outermost_non-metals'_heights_beyond_those_cations_A": {"O": [0.26, 0.29, 0.42, 0.46, 0.49, 0.84]}, "contacts_from_the_film_to_the_electrode": [{"pair": "O–W", "per_nm2": 8.9, "shortest_and_mean_A": [2.02, 2.11]}, {"pair": "Hf–W", "per_nm2": 30.6, "shortest_and_mean_A": [2.81, 3.26]}], "Bader_charge_of_the_electrode's_nearer_half_e_per_nm2": -0.2, "outermost_non-metals'_mean_Bader_charges_e": {"O": -1.26}, "search": "PET-MAD relaxed 192 structures, and DFT tried 4. In J/m² over the chosen one they had 0.00, 0.09, 0.09, 0.14 in r²SCAN+rVV10, roughly, and 0.00, 0.10, 0.14, 0.21 on PET-MAD."}}, "r²SCAN+rVV10_structure": {"formula": "O48Hf24W55", "cell_A": [[5.221, 0.0, 0.0], [0.0, 15.035, 0.0], [-1.269, 4.054, 21.652]], "only_these_atoms_are_printed": "those from 0.7 Å inside the outermost cations' planes to 3.7 Å outside", "atoms_x_y_z_A": "W 3.38 13.05 -2.92; W 0.62 14.55 -2.92; W 2.10 6.26 -2.91; W 3.85 10.50 -2.86; W 4.91 4.96 -2.85; W 1.50 9.17 -2.76; W 2.44 3.44 -2.75; W 0.96 11.78 -2.74; W 2.96 0.76 -2.73; W 0.01 2.05 -2.72; W 4.37 7.58 -2.70; O 1.34 4.88 -1.50; O 3.32 9.11 -1.38; O 4.14 3.65 -1.37; O 0.69 13.37 -1.21; O 3.25 14.21 -1.19; O 0.58 8.31 -1.15; Hf 2.41 7.61 -0.06; Hf 5.00 14.91 -0.04; Hf 5.03 9.98 -0.02; Hf 2.38 12.64 0.00; Hf 2.52 2.50 0.03; Hf 5.06 4.97 0.08; O 0.74 1.60 0.55; O 3.33 5.93 0.64; O 3.33 10.96 0.65; Hf 2.77 0.08 7.43; Hf 0.18 2.63 7.45; Hf 0.03 12.50 7.46; Hf 2.70 9.92 7.46; Hf 0.11 7.66 7.49; Hf 2.82 4.77 7.51; O 2.11 1.97 7.73; O 4.74 0.74 7.76; O 0.80 10.67 7.89; O 3.35 11.77 7.93; O 4.14 6.17 7.96; O 1.51 6.28 8.31; W 2.14 2.21 9.84; W 4.90 0.72 9.86; W 0.76 10.34 9.90; W 3.21 11.77 9.95; W 1.55 4.90 10.02; W 1.35 7.65 10.02; W 4.45 3.54 10.03; W 4.07 6.28 10.03; W 3.67 9.00 10.06; W 2.60 14.45 10.17; W 0.29 13.12 10.21"}}, "notes_on_the_results": {"doubts": ["The film is too thin to have a bulk-like middle, so no barrier or field is given, and its polarisation is rough."]}, "run_times": ["r²SCAN+rVV10 relaxation of the film's bulk crystal in VASP (12 atoms): 678 s on 32 vCPUs (AMD EPYC).", "r²SCAN+rVV10, PBEsol, LDA, RPBE, TASK band edges of the film's bulk crystal in VASP (12 atoms): 100 s on 32 vCPUs (AMD EPYC).", "HSE06 band edges of the film's bulk crystal in VASP (12 atoms): 1,671 s on 32 vCPUs (AMD EPYC).", "r²SCAN+rVV10 Berry phases and PBEsol optical permittivity of the film's bulk crystal in VASP (12 atoms): 1,045 s on 32 vCPUs (AMD EPYC).", "r²SCAN+rVV10 relaxation of an electrode's bulk crystal in VASP (2 atoms): 181 s on 16 vCPUs (AMD EPYC).", "search for an interface's structure with the learned potential PET-MAD, 2 runs (127 atoms): 709 to 821 s each on 32 vCPUs (AMD EPYC).", "first relaxation of a capacitor with the learned potential PET-MAD, 8 runs (127 to 163 atoms): 16 to 66 s each on 8 vCPUs (AMD EPYC, Intel Xeon).", "r²SCAN+rVV10 relaxation of a capacitor in VASP, with steps from PET-MAD, 8 runs (127 to 163 atoms): 1,013 to 3,079 s each on 32 vCPUs (AMD EPYC, Intel Xeon).", "r²SCAN+rVV10 single point of a capacitor in VASP, with Bader charges by critic2 (127 atoms): 709 s on 32 vCPUs (AMD EPYC).", "PBEsol, LDA, RPBE single points of a capacitor in VASP (127 atoms): 643 s on 32 vCPUs (AMD EPYC).", "PBEsol single point of a capacitor in VASP (127 atoms): 431 s on 32 vCPUs (Intel Xeon).", "r²SCAN+rVV10 single point of a capacitor with spin in VASP (127 atoms): 1,664 s on 32 vCPUs (AMD EPYC).", "TASK single point of a capacitor in VASP (127 atoms): 770 s on 32 vCPUs (AMD EPYC).", "r²SCAN+rVV10 band edges and Berry phase of a crystal that repeats the film's middle in VASP (12 atoms): 84 s on 32 vCPUs (AMD EPYC)."]}